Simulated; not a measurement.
{"formula": "Cs2InNpBr6", "space_group": "Pmmn", "property": "Mössbauer parameters", "of": {"nucleus": "237Np"}, "method": {"name": "r²SCAN", "program": "dft", "known_error": "In our tests its isomer shifts missed 6 measured ones by 6 mm/s on average, of a range of 92."}, "notes": ["The parameters are for atoms at rest. They are calculated with harder PAW data than usual. Velocities are for the γ ray of 59.54 keV. They are calculated without the U, on the structure and in the magnetic order that r²SCAN+U gave. The coupling is eQVzz, for the ground level's tabulated quadrupole moment Q of +3886 mb (Stone, IAEA, INDC(NDS)-0833, 2021).", "The isomer shift is against NpAl₂, from the density at the nucleus by a straight line that is fitted to the measured shifts of 6 sites. So few sites, of which only one is in a metal, make the known error itself unsure. The one of Np(VI) was missed by 16 mm/s when it was left out of the fit. We haven't compared this nucleus's calculated couplings with measured ones.", "Spin–orbit coupling is left out, which can move the gradients at and beside In and Np. In our tests it moved some heavy elements' by next to nothing, and Bi's in Bi₂Se₃ by over half.", "The gradients are those of the magnetic state, whose order, uneven filling of the orbitals or slight distortion can give a site a gradient or an asymmetry that the structure's symmetry forbids.", "The remaining notes are on the crystal's structure and ground state.", "The ground state's moments on neptunium are the spins alone, without the orbital moments that spin–orbit coupling brings. The real moments on neptunium, and their order, may be quite different, or they may vanish.", "r²SCAN+U can choose the wrong magnetic order, or give one to a crystal that really has none."], "caution": "The crystal's structure or ground state is in some doubt; see the notes after the results.", "structure": {"origin_choice": 2, "cell": {"a": 8.174, "b": 12.02, "c": 9.072}, "sites": [["Cs", "4e", 0.25, 0.0266, 0.2002], ["In", "2a", 0.25, 0.25, 0.7155], ["Np", "2b", 0.25, 0.75, 0.7839], ["Br", "4e", 0.25, 0.5091, 0.7947], ["Br", "4f", 0.009, 0.25, 0.4291], ["Br", "4f", 0.508, 0.25, 0.9798]], "relaxed_in": "r²SCAN+U (U = 1 eV on Np)", "starting_structure": "a calculated one from the Alexandria database"}, "values": {"sites": {"Np": {"isomer_shift_mm_per_s": 28, "quadrupole_coupling_mm_per_s": null}}}, "ground_state": {"method": "r²SCAN+U", "program": "dft", "energy_above_hull_meV_per_atom": 42, "magnetic_order": "ferromagnetic", "kind_of_order_is_decided_in_this_method": false}, "notes_on_the_results": {"notes": ["At Np the calculation gives a quadrupole coupling eQVzz of −5.27 mm/s, from Vzz = −2.69 along c and η = 0.18, with Vzz in 10²¹ V/m².", "No quadrupole coupling is given as a value, since the f shell may be partly filled, and this calculation can't be relied on for which of its orbitals are filled.", "No hyperfine field is given, since at Np it usually comes mostly from the 5f electrons' orbital moment, which needs spin–orbit coupling.", "The remaining notes are on the crystal's structure and ground state.", "The magnetic order is undecided, since the lowest states are too close to rank with confidence. The spins lie 8.2 Å or more apart and hardly couple, so they would be paramagnetic at all but the lowest temperatures.", "The gap depends on the order: in r²SCAN+U and on the same k-points, another state, with opposed spins and no net moment, has a gap that is 0.13 eV wider.", "The electrons with a U may settle in several states, and this is the lowest that a search found in this cell."]}, "run_times": {"this_property": ["r²SCAN single point (20 atoms, 18 k-points, spin-polarised): 1.9 min on 4 vCPUs (Intel Xeon).", "r²SCAN single point (20 atoms, 54 k-points, spin-polarised): 25 s on 16 vCPUs (AMD EPYC).", "r²SCAN single point with electric field gradients (20 atoms, 54 k-points, spin-polarised, 800 eV cutoff): 2.1 min on 16 vCPUs (AMD EPYC).", "Together these used 48 vCPU-minutes."]}}